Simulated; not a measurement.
{"formula": "RbLiHgSe2", "space_group": "I-4m2", "property": "relaxed structure and formation energy", "method": {"name": "r²SCAN+rVV10", "program": "dft"}, "notes": ["A learned potential took the relaxation's first steps, and DFT finished it. No distortion of lower symmetry was looked for, except any that an order of spins or orbitals brings, so the crystal may be unstable against one.", "The values with spin–orbit coupling rest on a further run, with no atom moved. All the others leave it out.", "The hull is built from a list of measured and predicted phases of these elements, in the same method. Most of those were relaxed by a learned potential and then loosely by DFT, which in a few left the potential's cell as it was.", "Our list of phases has no other structure of this formula, so none was compared.", "Without spin–orbit coupling, a narrow gap in r²SCAN+rVV10 of a compound of Sb, Te, Hg or Tl can be too wide as well as too narrow."], "values": {"formation_energy_eV_per_atom": -1.025, "energy_above_hull_meV_per_atom": 0, "cohesive_energy_eV_per_atom": 2.74, "band_gap_eV": 1.12, "gap_is_direct": true, "least_direct_gap_eV": 1.12, "density_g_per_cm3": 5.68, "volume_Å3_per_atom": 26.35, "magnetic_order": "none", "formation_energy_with_spin_orbit_eV_per_atom": -1.034, "band_gap_with_spin_orbit_eV": 1.06, "least_direct_gap_with_spin_orbit_eV": 1.06, "dimensions_of_bonding": 3, "is_polar": false, "nearest_neighbours_Å": {"Hg–Se": 2.68, "Li–Se": 2.68, "Rb–Se": 3.62}, "neighbours": {"Rb": "8 Se at 3.62 Å [RbSe₈ cube]", "Li": "4 Se at 2.68 Å and 4 Hg at 3.05 Å [LiSe₄ tetrahedron]", "Hg": "4 Se at 2.68 Å and 4 Li at 3.05 Å [HgSe₄ tetrahedron]", "Se": "2 Li at 2.68 Å, 2 Hg at 2.68 Å and 4 Rb at 3.62 Å"}, "lowest_mixture_of_other_formulas": [{"formula": "Rb2Hg3Se4", "space_group": "Ibam", "share_of_atoms": 0.45, "formation_energy_eV_per_atom": -0.714, "structure_is_from": "the Materials Project"}, {"formula": "Li2Se", "space_group": "Fm-3m", "share_of_atoms": 0.3, "formation_energy_eV_per_atom": -1.42, "structure_is_from": "the Materials Project"}, {"formula": "Rb2HgSe2", "space_group": "Pbam", "share_of_atoms": 0.25, "formation_energy_eV_per_atom": -1.003, "structure_is_by_analogy": true}], "energy_above_that_mixture_meV_per_atom": -27}, "structure": {"cell": {"a": 4.308, "c": 14.197}, "sites": [["Rb", "2a", 0, 0, 0], ["Li", "2c", 0, 0.5, 0.25], ["Hg", "2d", 0, 0.5, 0.75], ["Se", "4e", 0, 0, 0.3622]], "relaxed_in": "r²SCAN+rVV10", "before_relaxation": {"source": "a calculated one from the Alexandria database", "space_group": "I-4m2", "cell": {"a": 4.398, "c": 14.481}, "sites": [["Rb", "2a", 0, 0, 0], ["Li", "2c", 0, 0.5, 0.25], ["Hg", "2d", 0, 0.5, 0.75], ["Se", "4e", 0, 0, 0.3607]]}}, "notes_on_the_results": {"notes": ["Through its 4 Se, Li shares edges with 4 Hg, and corners with 4 Li (Li–Se–Li 107°). Through its 4 Se, Hg shares edges with 4 Li, and corners with 4 Hg (Hg–Se–Hg 107°). That count leaves out Rb.", "The formation energy is relative to bcc Rb, bcc Li, solid Hg and trigonal Se.", "The relaxed crystal is itself among the listed phases, one from Alexandria.", "No moments survive from a start with parallel spins.", "The band gap is direct, at Γ."], "on_the_method": {"known_error": "On compounds with a large volume per atom in our tests, it missed measured formation enthalpies by 0.06 eV per atom and volumes by 1.7% on average. Its competing phases and elements may have used any of our builds. Put on one zero, their energies agreed within 0.13 meV per atom in nine of ten, but about one magnetic run in fifty ended in another state."}}, "run_times": {"relaxation_and_ground_state": ["The learned potential PET-MAD, first guess at the structure, which DFT may not use (5 atoms): 11 s on 4 vCPUs (Intel Xeon).", "r²SCAN+rVV10 single point, 3 runs (5 atoms): from 10 s (75 k-points) to 17 s (288 k-points) on 4 vCPUs (Intel Xeon), summing to 38 s.", "r²SCAN+rVV10 relaxation (5 atoms, 64 k-points, 5 steps): 18 s on 4 vCPUs (Intel Xeon).", "r²SCAN+rVV10 single point with band energies, 2 runs (5 atoms, 64 k-points): 5 s (bands at 3 k-points) and 15 s (bands at 54 k-points) on 4 vCPUs (Intel Xeon).", "r²SCAN+rVV10+SOC single point with band energies (5 atoms, 75 k-points, bands at 7 k-points): 20 s on 4 vCPUs (Intel Xeon).", "Together these used 7.1 vCPU-minutes."]}}